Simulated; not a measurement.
{"formula": "Ba4Pd2Si21", "space_group": "Ama2", "property": "relaxed structure and formation energy", "method": {"name": "r²SCAN", "program": "dft", "known_error": "On alloys and other crystals with few anions or none in our tests, it missed measured formation enthalpies by 0.05 eV per atom and volumes by 1.5% on average. Its competing phases and elements may have used any of our builds. Put on one zero, their energies agreed within 0.13 meV per atom in nine of ten, but about one magnetic run in fifty ended in another state."}, "notes": ["A learned potential took the relaxation's first steps, and DFT finished it. No distortion of lower symmetry was looked for, except any that an order of spins or orbitals brings, so the crystal may be unstable against one.", "The hull is built from a list of measured and predicted phases of these elements, in the same method. Most of those were relaxed by a learned potential and then loosely by DFT, which in a few left the potential's cell as it was.", "In our tests the cohesive energies of 22 transition metals missed by 0.4 eV per atom on average, and a compound carries its elements' errors in proportion.", "The states at the Fermi level are averaged over about 0.1 eV.", "A label such as Ba1 counts that element's sites, in the structure's order.", "The formation energy is relative to bcc Ba, fcc Pd (ferromagnetic in r²SCAN, unlike the real metal; the moments lower that metal by about 10 meV per Pd atom) and diamond Si.", "Our list of phases has no other structure of this formula, so none was compared."], "structure": {"cell": {"a": 10.386, "b": 14.686, "c": 14.735}, "sites": [["Ba", "4a", 0, 0, 0], ["Ba", "4b", 0.25, 0.1144, 0.3604], ["Ba", "4b", 0.25, 0.252, 0.7365], ["Ba", "4b", 0.25, 0.3731, 0.0991], ["Pd", "4a", 0, 0, 0.4858], ["Pd", "4b", 0.25, 0.1246, 0.1115], ["Si", "4b", 0.25, 0.0381, 0.8324], ["Si", "4b", 0.25, 0.1544, 0.9535], ["Si", "4b", 0.25, 0.3419, 0.5242], ["Si", "4b", 0.25, 0.3741, 0.3606], ["Si", "4b", 0.25, 0.4662, 0.6428], ["Si", "8c", 0.0553, 0.3091, 0.2947], ["Si", "8c", 0.0622, 0.1901, 0.1748], ["Si", "8c", 0.0653, 0.2474, 0.5523], ["Si", "8c", 0.065, 0.4324, 0.735], ["Si", "8c", 0.0669, 0.0644, 0.7368], ["Si", "8c", 0.0664, 0.2484, 0.9205], ["Si", "8c", 0.1284, 0.404, 0.8895], ["Si", "8c", 0.1311, 0.0936, 0.5825]], "relaxed_in": "r²SCAN", "before_relaxation": {"source": "a guess, made by putting other elements into another crystal's structure, and relaxing or resizing it with learned potentials", "space_group": "Ama2", "cell": {"a": 10.34, "b": 14.69, "c": 14.694}, "sites": [["Ba", "4a", 0, 0, 0], ["Ba", "4b", 0.25, 0.1086, 0.3568], ["Ba", "4b", 0.25, 0.25, 0.7314], ["Ba", "4b", 0.25, 0.3766, 0.0922], ["Pd", "4a", 0, 0, 0.4793], ["Pd", "4b", 0.25, 0.123, 0.1067], ["Si", "4b", 0.25, 0.036, 0.8242], ["Si", "4b", 0.25, 0.1494, 0.9452], ["Si", "4b", 0.25, 0.3414, 0.5193], ["Si", "4b", 0.25, 0.3745, 0.3566], ["Si", "4b", 0.25, 0.4617, 0.6374], ["Si", "8c", 0.0557, 0.3112, 0.291], ["Si", "8c", 0.0623, 0.1921, 0.1725], ["Si", "8c", 0.0638, 0.2495, 0.548], ["Si", "8c", 0.0643, 0.4315, 0.7311], ["Si", "8c", 0.0659, 0.0645, 0.7305], ["Si", "8c", 0.0668, 0.2454, 0.9159], ["Si", "8c", 0.1293, 0.3992, 0.8835], ["Si", "8c", 0.131, 0.0969, 0.5777]]}}, "values": {"formation_energy_eV_per_atom": -0.301, "energy_above_hull_meV_per_atom": 0, "cohesive_energy_eV_per_atom": 4.54, "band_gap_eV": 0.0, "states_at_fermi_level_per_eV_per_atom": 0.21, "unenhanced_sommerfeld_coefficient_mJ_per_K2_per_mol_of_atoms": 0.48, "density_g_per_cm3": 4.0, "volume_Å3_per_atom": 20.81, "magnetic_order": "none", "dimensions_of_bonding": 3, "is_polar": true, "nearest_neighbours_Å": {"Si–Si": 2.35, "Pd–Si": 2.37, "Ba–Si": 3.27}, "neighbours": {"Ba1": "22 Si at 3.38 to 4.16 Å and 2 Pd at 3.58 Å", "Ba2 and Ba4": "20 Si at 3.37 to 4.00 Å and 3 Pd at 3.60 to 3.67 Å [1 more Si at 4.12 to 4.21 Å]", "Ba3": "20 Si at 3.27 to 3.50 Å", "Pd1": "4 Si at 2.40 Å and 4 Ba (2 at 3.60 and 2 at 3.61 Å)", "Pd2": "4 Si at 2.37 Å and 4 Ba (2 at 3.58, 1 at 3.65 and 1 at 3.67 Å)", "Si1, Si3 and Si6": "4 Si at 2.40 to 2.53 Å and 3 Ba at 3.40 to 3.64 Å [1 more Ba at 4.12 to 4.21 Å]", "Si2 and Si7": "1 Pd at 2.37 Å, 3 Si at 2.40 to 2.49 Å and 4 Ba at 3.47 to 3.86 Å [more Si from 3.84 Å]", "Si4": "4 Si (3 at 2.44 and 1 at 2.46 Å) and 4 Ba (2 at 3.79, 1 at 3.81 and 1 at 3.85 Å) [8 more Si at 3.84 to 3.89 Å]", "Si5 and Si12": "1 Pd at 2.37 to 2.40 Å, 3 Si at 2.40 to 2.53 Å and 4 Ba (3 at 3.37 to 3.44 and 1 at 3.87 to 3.96 Å) [more Si from 3.84 Å]", "Si8 and Si11": "4 Si at 2.38 to 2.42 Å, 4 Ba (1 at 3.32 to 3.33 and 3 at 3.73 to 3.95 Å) and 2 Pd at 3.82 to 3.88 Å [more Si from 3.81 Å]", "Si9": "4 Si (3 at 2.40 and 1 at 2.41 Å), 4 Ba (1 at 3.27 and 3 at 3.67 to 3.82 Å) and 3 Pd (1 at 3.84, 1 at 3.87 and 1 at 3.89 Å) [9 more Si at 3.82 to 3.94 Å]", "Si10": "4 Si (1 at 2.35, 1 at 2.40 and 2 at 2.41 Å), 4 Ba (1 at 3.35 and 3 at 3.95 to 4.05 Å) and 1 Pd at 3.88 Å [11 more Si at 3.80 to 3.95 Å]", "Si13": "3 Si (1 at 2.40, 1 at 2.41 and 1 at 2.47 Å), 1 Pd at 2.40 Å and 3 Ba (1 at 3.47, 1 at 3.48 and 1 at 3.51 Å) [1 more Ba at 4.00 Å]"}, "lowest_mixture_of_other_formulas": [{"formula": "Si", "share_of_atoms": 0.481}, {"formula": "BaSi2", "space_group": "Pnma", "share_of_atoms": 0.333, "formation_energy_eV_per_atom": -0.456, "structure_is_from": "the Materials Project"}, {"formula": "BaPd2Si2", "space_group": "C2/c", "share_of_atoms": 0.185, "formation_energy_eV_per_atom": -0.771, "structure_is_by_analogy": true}], "energy_above_that_mixture_meV_per_atom": -6}, "notes_on_the_results": {"notes": ["The relaxed crystal is itself among the listed phases, one built by analogy with a form of Ba₄Cu₂Si₂₁.", "No moments survive from a start with parallel spins."]}, "run_times": {"relaxation_and_ground_state": ["The learned potential PET-MAD, first guess at the structure, which DFT may not use (54 atoms): 15 s on 4 vCPUs (AMD EPYC).", "r²SCAN single point, 4 runs (54 atoms): from 18 s (32 k-points, light settings) to 42 s (96 k-points) on 16 vCPUs, summing to 2.1 min.", "r²SCAN relaxation (54 atoms, 36 k-points, 5 steps): 44 s on 16 vCPUs (AMD EPYC).", "r²SCAN single point with band energies (54 atoms, 48 k-points, bands at 65 k-points): 94 s on 16 vCPUs (AMD EPYC).", "Together these used 71 vCPU-minutes."]}}